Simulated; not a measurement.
{"formula": "Ba2GaGeN", "space_group": "P2_1/m", "property": "electronic permittivity and Born charges", "method": {"name": "HSE06 perturbation theory, with the ions held, on the structure from r²SCAN+rVV10", "program": "dft", "known_error": "In our tests of HSE06 on 19 crystals without moments, the electronic permittivity was typically 2% from the measured one, and at worst 35% too low."}, "notes": ["The structure's stability wasn't tested in HSE06."], "caution": "Some of these results are doubtful; see the notes after them.", "values": {"electronic_permittivity": null, "refractive_index": null, "principal_refractive_indices": null, "birefringence": null, "reflectance_below_the_gap": null, "electronic_polarisability_Å3_per_formula_unit": null, "electronic_permittivity_tensor": null, "born_charges_e": null}, "structure": {"cell": {"a": 7.246, "b": 4.184, "c": 9.265, "beta": 108.86}, "sites": [["Ba", "2e", 0.1887, 0.25, 0.3819], ["Ba", "2e", 0.2033, 0.25, 0.9609], ["Ga", "2e", 0.5398, 0.25, 0.754], ["Ge", "2e", 0.6575, 0.25, 0.297], ["N", "2e", 0.8146, 0.25, 0.8281]], "relaxed_in": "r²SCAN+rVV10", "starting_structure": "a measured one from the Crystallography Open Database"}, "ground_state": {"method": "r²SCAN+rVV10", "program": "dft", "energy_above_hull_meV_per_atom": 0, "magnetic_order": "none"}, "notes_on_the_results": {"notes": ["The numbers that follow are only as calculated, and are too unsure to count as results. The response to a field didn't converge with the k-points of our usual mesh, and no finer one was run. The DFT code puts the error of ε∞ at 0.74.", "Electronic permittivity ε∞, with the ions held: 18.22 along b, and from 8.41 to 9.88 in the plane of a and c, with a mean of 12.17. Well below the gap and above the vibrations, the mean gives a refractive index of 3.488, and the birefringence is 1.369.", "Born charges in e, as means over directions: Ba1 +2.49 (principal values +2.19, +2.53 and +2.76), Ba2 +2.86 (principal values +2.47, +2.82 and +3.29), Ga +1.95 (principal values +0.33, +1.38 and +4.14), Ge −3.33 (principal values −5.30, −2.75 and −1.92), N −3.97 (principal values −4.80, −3.83 and −3.28).", "Where the gap without exact exchange is narrow or closed, as it is here, HSE06's electronic permittivity can be far off.", "The remaining notes are on the crystal's structure and ground state.", "In r²SCAN+rVV10, a gap as narrow as this crystal's is often half the real one, or less."]}, "run_times": {"this_property": ["HSE06 single point (10 atoms, 36 k-points): 15 s on 16 vCPUs (AMD EPYC).", "HSE06 DFPT permittivity and Born charges with their ground state (10 atoms, 36 k-points, 896-point k-mesh for the field's response in a reduced basis, 12-point k-mesh for the exact exchange in that response): 45 min on 32 vCPUs (Intel Xeon).", "Together these used 24 vCPU-hours."]}}